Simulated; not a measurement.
{"film": "amorphous La₂Hf₂O₇", "guest": "Ir", "charge": "+1", "method": "Plane-wave PAW DFT in our DFT code, at Γ, in fixed periodic cells with one added atom of the guest. Many starts were proposed by a learned potential, and r²SCAN found every structure here, with a cutoff of 330 eV, coarse grids and a held total spin. Energies are single points at those structures, with a free spin and the program's search for lower electronic states, in r²SCAN, r²SCAN+rVV10 and PBEsol at 570 eV, and in HSE06 and DD-PBE0 at 510 eV. (The cutoffs are smooth, and the program's warnings quote their upper ends, 10% higher.) Another method may prefer another site, spin or path than r²SCAN's. DD-PBE0 is PBE0 with 1/ε∞ of exact exchange, here 0.24. A full shell with a wide gap was tested for a magnetic state only in r²SCAN. There is no spin–orbit coupling, and no thermal or zero-point term. A cell's highest filled and lowest empty Kohn–Sham levels are given where they lie at the guest, shifted for its images, which can put them outside the gap.", "cells": "The film is modelled by 6 periodic cells, with no surface, which were chosen from 8 for a low energy and a wide gap. First the learned potential PET-MAD-S 1.6 quenched them from the melt at a median rate of about 80 K/ps, with springs to keep hot anions from pairing. r²SCAN, in an earlier build of our DFT code, then aged each by keeping whichever of over 100 local disturbances lowered it, and r²SCAN+rVV10 relaxed it to zero stress. This record uses 2 of them.", "check_against_measurements": "This film and charge haven't been checked. In the method's main check, which it missed, singly charged ions' barriers in SiO₂ and As₂Se₃ were about a quarter too low. Six looser comparisons were from 56% too low to 31% too high, and four disputed or doubtful measurements were missed by factors of 2 to 9.", "known_errors": "Cells' barriers scatter by a median 21% of their mean. A missed chain leaves a barrier too high, and a missed site too low. Searched twice as hard from another seed, 11 barriers under 2.8 eV moved by a mean of 7% (37% at worst). Higher ones are usually too high: 11 moved by a mean of 12% (39% at worst), mostly downwards. The RPA, at r²SCAN's structures, differed from 113 full shells' barriers by a mean of 4%, and VASP's r²SCAN from 14 barriers by 1%. In cells four times as large, 9 barriers at charge +1 moved by a mean of 1.4%, and 3 other saddles weren't found again. Real films have rarer and deeper traps, and other defects, than a few small cells do.", "film_alone": {"atoms_in_a_cell": {"Hf": 20, "La": 20, "O": 70}, "density_g_per_cm3": 7.73, "r²SCAN_permittivity_at_Γ_as_a_median_of_three_cells": {"static": 21.91, "optical": 4.13}, "gap_at_Γ_eV": {"r²SCAN": 4.1, "r²SCAN+rVV10": 4.03, "PBEsol": 3.6, "HSE06": 5.19, "DD-PBE0": 5.84}}, "definitions": "A cell's barrier is the highest top on the lowest chain of hops found that takes the guest from its lowest site to a site at least 10 Å away, and counts from the lowest site. The search, in r²SCAN, pulled the guest from the low sites in many directions, ran elastic bands between some of them, converged the saddles that mattered, and relaxed to both sides of each. The other methods were run only at the first site and r²SCAN's one or two highest tops, so they can miss their own highest. It's that atom's own barrier, with no field and no other defect. The charge is the whole cell's, and the barrier has no correction for its images. The film's strain energy is that of its atoms as they stand, with the guest taken away, over the untouched film. Its lasting change compares the last site with the first, each emptied and relaxed. Two of the film's atoms count as bonded up to 0.33 Å over their covalent radii's sum, unless both are Si, Ge, B or P and they share two or more N, O or C neighbours. A bond is listed as broken or made only if their distance also changes by over 0.5 Å, and a metal's contacts with metals, Si or Ge aren't listed.", "this_charge's_mean_energy_over_the_stablest_at_mid-gap_eV": {"r²SCAN": 0.0, "HSE06": 0.0}, "mean_barrier_eV": {"r²SCAN": 2.69, "r²SCAN+rVV10": 2.69, "PBEsol": 2.56, "HSE06": 2.75, "DD-PBE0": 2.76}, "methods_spread_percent_of_r²SCAN's": 7, "methods_agree_on_the_cells'_order": true, "rates": {"about": "log₁₀ of the rate a second of such a move, from each method's mean barrier, with an assumed prefactor of 10¹³ a second, no field, and the film and the charge unchanged. An error of 0.2 eV is 1.5 powers of ten at 400 °C.", "100 °C": {"r²SCAN": -23.3, "r²SCAN+rVV10": -23.3, "PBEsol": -21.6, "HSE06": -24.1, "DD-PBE0": -24.3, "r²SCAN's_slowest_and_fastest_cells": [-25.6, -21.1]}, "400 °C": {"r²SCAN": -7.1, "r²SCAN+rVV10": -7.1, "PBEsol": -6.2, "HSE06": -7.6, "DD-PBE0": -7.7, "r²SCAN's_slowest_and_fastest_cells": [-8.4, -5.9]}}, "by_cell": {"cell 1": {"search": "9 paths that a learned potential proposed, 245 pulls and 15 bands met 152 sites and 51 converged saddles, in 11,174 force calls, of which the last 4,085 gained little or nothing.", "barrier_eV": {"r²SCAN": 2.52, "r²SCAN+rVV10": 2.53, "PBEsol": 2.38, "HSE06": 2.56, "DD-PBE0": 2.57}, "r²SCAN": {"lowest_site": {"film's_bonds_changed": "none", "neighbours_Å": "O 2.06, O 2.08, O 2.11, O 2.13, Hf 2.65, La 2.91", "guest's_Bader_charge_e": 0.47, "cell's_moment_μB": 0, "highest_filled_level": {"over_the_film's_valence_edge_eV": 1.48, "share_on_the_guest": 0.64}, "film's_strain_energy_eV": 1.5, "atoms_within_3.6_Å_of_the_guest_xyz": "O 0.24 1.60 1.27; O -1.98 -0.47 0.43; O -0.08 -1.80 -1.10; O 1.92 0.40 -0.82; Hf 1.93 -1.75 -0.44; La -1.77 -0.28 -2.29; O 2.68 -0.84 1.35; La -1.01 -2.70 1.38; O -0.07 1.37 -2.97; La 1.88 2.86 -0.15; La -1.84 2.67 1.20; O -2.49 2.03 -1.46"}, "highest_top": {"distance_from_the_lowest_site_Å": 10.1, "film's_bonds_changed_since_then": {"broken": {"Hf–O": 1, "La–O": 4}, "made": {"La–O": 4}}, "neighbours_Å": "O 1.98, O 2.02, O 2.08, La 2.79", "guest's_Bader_charge_e": 0.34, "cell's_moment_μB": 0.0, "guest's_Hirshfeld_moment_μB": 0.01, "highest_filled_level": {"over_the_film's_valence_edge_eV": 1.51, "share_on_the_guest": 0.58}, "lowest_empty_level": {"over_the_film's_valence_edge_eV": 2.8, "share_on_the_guest": 0.47}, "film's_strain_energy_eV": 2.84, "atoms_within_3.6_Å_of_the_guest_xyz": "O 0.91 -1.23 -1.25; O 1.67 1.05 -0.43; O -1.56 -0.07 1.37; O -0.70 2.51 0.99; La 0.40 0.85 2.62; Hf -2.39 1.55 0.39; Hf 2.83 -0.43 -0.97; O -1.94 1.78 -1.64; O -1.99 -1.78 -1.72; La 0.59 2.94 -1.22; La -2.39 -2.16 0.73"}, "hops": [{"top_eV": 0.87, "neighbours_at_the_top_Å": "O 1.86, O 1.92", "next_site_eV": 0.67, "neighbours_there_Å": "O 2.08, O 2.13, O 2.14, O 2.21, La 3.00", "guest_moves_Å": 2.8, "film's_largest_move_Å": 0.6, "lesser_sites_passed": 1}, {"top_eV": 1.46, "neighbours_at_the_top_Å": "O 1.89, O 1.94, La 3.30", "next_site_eV": 0.52, "neighbours_there_Å": "O 2.03, O 2.08, O 2.09, O 2.15, La 2.79, La 2.98", "guest_moves_Å": 2.4, "film's_largest_move_Å": 0.8, "lesser_sites_passed": 3}, {"top_eV": 2.27, "neighbours_at_the_top_Å": "O 1.94, O 1.96, O 2.22, La 2.78", "next_site_eV": 0.69, "neighbours_there_Å": "O 2.03, O 2.05, O 2.17, O 2.33, La 2.90", "guest_moves_Å": 3.1, "film's_largest_move_Å": 0.6, "lesser_sites_passed": 4}, {"top_eV": 1.91, "neighbours_at_the_top_Å": "O 1.92, O 1.93, La 2.75, La 3.17", "next_site_eV": 0.62, "neighbours_there_Å": "O 2.08, O 2.09, O 2.09, O 2.09, Hf 2.69", "guest_moves_Å": 1.3, "film's_largest_move_Å": 1.4, "lesser_sites_passed": 1}, {"top_eV": 1.46, "neighbours_at_the_top_Å": "O 1.86, O 1.90, La 3.02", "next_site_eV": 0.73, "neighbours_there_Å": "O 1.97, O 2.06, O 2.18, O 2.22, La 4.05", "guest_moves_Å": 2.7, "film's_largest_move_Å": 1.8, "lesser_sites_passed": 4}, {"top_eV": 2.52, "neighbours_at_the_top_Å": "O 1.98, O 2.02, O 2.08, La 2.79", "next_site_eV": 1.94, "neighbours_there_Å": "O 2.01, O 2.05, O 2.18, O 2.20, La 2.68", "guest_moves_Å": 1.2, "film's_largest_move_Å": 0.9}], "film's_bonds_changed_at_the_end": {"broken": {"Hf–O": 1, "La–O": 4}, "made": {"La–O": 2}}, "lasting_change_in_the_film_eV": 0.57}}, "cell 2": {"search": "12 paths that a learned potential proposed, 429 pulls and 15 bands met 220 sites and 78 converged saddles, in 18,042 force calls, of which the last 1,041 gained little or nothing.", "barrier_eV": {"r²SCAN": 2.86, "r²SCAN+rVV10": 2.86, "PBEsol": 2.74, "HSE06": 2.94, "DD-PBE0": 2.94}, "r²SCAN": {"lowest_site": {"film's_bonds_changed": "none", "neighbours_Å": "O 2.03, O 2.04, O 2.09, O 2.13", "guest's_Bader_charge_e": 0.35, "cell's_moment_μB": 0, "highest_filled_level": {"over_the_film's_valence_edge_eV": 0.79, "share_on_the_guest": 0.59}, "film's_strain_energy_eV": 1.32, "atoms_within_3.6_Å_of_the_guest_xyz": "O -1.16 -1.25 -1.10; O -0.71 -1.06 1.60; O 0.90 0.60 -1.79; O 0.92 1.31 1.41; Hf 2.27 1.55 -0.47; Hf -2.61 -0.90 0.61; Hf -0.94 2.18 1.54; La 1.72 -0.96 2.28; Hf -0.05 -1.10 -2.86; O -2.78 1.11 1.18; O 3.22 -0.04 0.38; La -0.22 -3.32 0.30; O -1.48 3.03 -0.21"}, "highest_top": {"distance_from_the_lowest_site_Å": 7.9, "film's_bonds_changed_since_then": {"broken": {"La–O": 2}, "made": {"La–O": 1}}, "neighbours_Å": "O 2.00, O 2.11, O 2.12, O 2.37, La 2.65, La 2.84", "guest's_Bader_charge_e": 0.46, "cell's_moment_μB": 0.0, "guest's_Hirshfeld_moment_μB": 0.01, "highest_filled_level": {"over_the_film's_valence_edge_eV": 1.25, "share_on_the_guest": 0.54}, "lowest_empty_level": {"over_the_film's_valence_edge_eV": 2.42, "share_on_the_guest": 0.52}, "film's_strain_energy_eV": 2.23, "atoms_within_3.6_Å_of_the_guest_xyz": "O 1.87 -0.32 0.61; O -1.65 -0.83 -1.02; O -1.33 1.26 1.07; O 1.00 0.45 -2.09; La 0.04 2.46 -0.98; La -0.12 -2.80 -0.47; Hf -2.93 0.52 -0.15; Hf 2.68 -0.30 -1.29; La -1.09 -0.33 2.98; O -0.76 -2.46 1.91; O -2.31 2.06 -1.35"}, "hops": [{"top_eV": 2.77, "neighbours_at_the_top_Å": "O 2.02, O 2.08, O 2.16, Hf 2.64, La 2.90, La 3.09", "next_site_eV": 0.44, "neighbours_there_Å": "O 2.04, O 2.05, O 2.10, O 2.17, La 3.19", "guest_moves_Å": 2.5, "film's_largest_move_Å": 0.7, "lesser_sites_passed": 4}, {"top_eV": 2.57, "neighbours_at_the_top_Å": "O 1.93, O 2.03, O 2.08", "next_site_eV": 0.33, "neighbours_there_Å": "O 1.99, O 2.04, O 2.07, O 2.12, La 3.16, La 3.38", "guest_moves_Å": 2.8, "film's_largest_move_Å": 0.4, "lesser_sites_passed": 3}, {"top_eV": 2.5, "neighbours_at_the_top_Å": "O 1.97, O 2.08, O 2.17, O 2.39, La 2.88, La 2.89", "next_site_eV": 0.73, "neighbours_there_Å": "O 2.04, O 2.05, O 2.06, O 2.15, La 2.84", "guest_moves_Å": 2.9, "film's_largest_move_Å": 0.6, "lesser_sites_passed": 3}, {"top_eV": 2.86, "neighbours_at_the_top_Å": "O 2.00, O 2.11, O 2.12, O 2.37, La 2.65, La 2.84", "next_site_eV": 0.38, "neighbours_there_Å": "O 2.03, O 2.10, O 2.11, O 2.18, La 2.75", "guest_moves_Å": 4.2, "film's_largest_move_Å": 1.3, "lesser_sites_passed": 6}, {"top_eV": 2.28, "neighbours_at_the_top_Å": "O 2.00, O 2.22, O 2.25, O 2.33, La 2.69", "next_site_eV": 0.2, "neighbours_there_Å": "O 2.05, O 2.10, O 2.15, O 2.19, La 2.86", "guest_moves_Å": 1.3, "film's_largest_move_Å": 0.9}, {"top_eV": 2.05, "neighbours_at_the_top_Å": "O 2.02, O 2.13, O 2.22, O 2.31, O 2.47, La 2.75, La 3.02", "next_site_eV": 1.44, "neighbours_there_Å": "O 2.04, O 2.08, O 2.09, O 2.18, La 2.66, La 2.86", "guest_moves_Å": 1.3, "film's_largest_move_Å": 0.8}], "film's_bonds_changed_at_the_end": {"broken": {"La–O": 2}, "made": {"La–O": 2}}, "lasting_change_in_the_film_eV": 0.0}}}, "doubts": ["Some of these results are doubtful; see the notes after them."], "notes_on_the_results": {"doubts": ["In cell 1 the guest leaves the film damaged, so a lower way probably exists, which may be a collective one.", "The search in cell 2 was still finding lower chains or sites near its end."]}, "run_times": ["further relaxations at one charge, in r²SCAN at the searches' cutoff, in our DFT code, 2 runs (111 atoms): 125 to 139 s each on one H100.", "a stretch of the search for hops, in r²SCAN at the searches' cutoff, in our DFT code, 4 runs (111 atoms): 599 to 1,915 s each on one H100.", "searches for saddles and their ends with a learned potential, and not DFT, 4 runs (111 atoms): 592 to 840 s each on one shared H100.", "saddles from proposed paths, in r²SCAN at the searches' cutoff, in our DFT code, 2 runs (111 atoms): 315 to 434 s each on one H100.", "bands that could complete a lower chain, in r²SCAN at the searches' cutoff, in our DFT code (111 atoms): 63 s on one H100.", "single points in r²SCAN, with the search for lower states, in our DFT code, 7 runs (110 to 111 atoms): 269 to 2,720 s each on 8 vCPUs (AMD EPYC 9755, Intel Xeon Platinum 8488C).", "single points in r²SCAN, then r²SCAN+rVV10, then PBEsol, with the search for lower states, in our DFT code, 5 runs (111 atoms): 363 to 1,701 s each on 8 vCPUs (AMD EPYC 9755, Intel Xeon 6975P-C).", "single points in HSE06, then DD-PBE0, with the search for lower states, in our DFT code, 5 runs (111 atoms): 45 to 95 s each on one H100.", "relaxations of the film with the guest taken out, in r²SCAN at the searches' cutoff, in our DFT code, 2 runs (110 atoms): 381 to 439 s each on 4 vCPUs (AMD EPYC 9755)."]}